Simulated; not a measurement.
{"formula": "Mg2HgCdSe4", "space_group": "I-42m", "property": "surface energy and band edges", "of": {"face": "(1 0 1)", "terminations": ["half a plane of Hg, with Se at 0.65 Å beneath it as cut", "half a plane of Hg, with Se at 0.65 Å beneath it as cut"]}, "method": {"name": "r²SCAN+rVV10 on a slab, with HSE06 for the band edges that are marked so", "program": "dft", "known_error": "In our tests on ten faces, ionisation energies were on average 0.4 eV off in HSE06 and 0.8 in r²SCAN, and up to 1.1 and 1.7 too low (MgO), and seven faces' affinities 0.3 and 0.4 eV off on average, and up to 0.9 and 1.2; the surface energy is untested."}, "notes": ["The band edges are the crystal's own, and leave out the face's states in the gap, which either side may hold.", "The cut leaves half of one plane on each side, and a face that ends in a whole plane can have very different values.", "The cut breaks 4.9 Hg–Se (2.67 Å) and 4.9 Mg–Se (2.56 Å) bonds per nm², for the two new faces together.", "The slab's two sides end in the same planes, but their atoms may lie differently, so its energy and stress are their means, and any pair of numbers has one for each.", "The slab is bare and stoichiometric. A learned potential (PET-OMat) chose its cut and starting positions, from which r²SCAN+rVV10 relaxed it, with its middle held. A reconstruction may have been missed.", "The remaining notes are on the crystal's structure and ground state.", "The gap in r²SCAN+rVV10 is typically 20 to 30% too narrow, by our tests.", "With spin–orbit coupling a gap in r²SCAN+rVV10 is usually too narrow, so it needn't be nearer the real one than the gap without."], "caution": "Some of these results are doubtful; see the notes after them.", "values": {"mean_surface_energy_J_per_m2": 0.7, "ionisation_energy_eV": [6.23, 6.32], "electron_affinity_eV": [4.73, 4.82], "ionisation_energy_hse06_eV": [6.53, 6.62], "electron_affinity_hse06_eV": [4.55, 4.63], "filled_surface_states_above_valence_top_eV": 0.96, "mean_tensile_surface_stress_averaged_over_directions_N_per_m": 0.1, "outer_atoms_move_out_from_slab_middle_A": [{"Hg": -1.16}, {"Hg": -1.19}]}, "structure": {"cell": {"a": 6.047, "c": 11.946}, "sites": [["Mg", "4d", 0, 0.5, 0.25], ["Hg", "2a", 0, 0, 0], ["Cd", "2b", 0, 0, 0.5], ["Se", "8i", 0.2481, 0.2481, 0.3686]], "relaxed_in": "r²SCAN+rVV10", "starting_structure": "a calculated one from the Alexandria database", "slab": {"atoms": 64, "thickness_A": 21.6, "surface_cell": {"a": 7.35, "b": 11.27, "gamma": 102.1}}}, "ground_state": {"method": "r²SCAN+rVV10", "program": "dft", "energy_above_hull_meV_per_atom": 26, "magnetic_order": "none"}, "notes_on_the_results": {"notes": ["Relaxing moves Hg atoms by up to 1.3 Å, so the values are of a face that has rearranged, and may no longer end as it was cut.", "The values leave out spin–orbit coupling, which takes the crystal's gap from 1.50 to 1.39 eV, and can move both band edges.", "Another cut of this face gives 0.63 J/m², as the mean of its two sides."]}, "run_times": {"this_property": ["The learned potential PET-OMat, first guess at the structure, which DFT may not use (8 atoms): 10 s on 4 vCPUs (AMD EPYC).", "The learned potential PET-OMat, screening and relaxations of candidate slabs, 3 runs (at most 128 atoms): from 32 s (1 face) to 3.4 min (13 faces) on 16 vCPUs (Intel Xeon), summing to 5.1 min.", "r²SCAN+rVV10 single point, 15 runs: from 21 s (32 atoms, 16 k-points, cell with vacuum) to 4.9 min (64 atoms, 40 k-points, cell with vacuum) on 16 vCPUs (AMD EPYC), summing to 23 min.", "r²SCAN+rVV10 single point, 8 runs: from 5 s (8 atoms, 54 k-points) to 80 s (16 atoms, 84 k-points) on 4 vCPUs, summing to 4.5 min.", "r²SCAN+rVV10 relaxation in a fixed cell, 8 runs (cell with vacuum): from 21 s (24 atoms, 9 k-points, 4 steps) to 3.0 min (64 atoms, 6 k-points, 9 steps) on 16 vCPUs (AMD EPYC), summing to 9.6 min.", "r²SCAN+rVV10 single point with band energies, 4 runs (cell with vacuum): from 33 s (32 atoms, 16 k-points, bands at 13 k-points) to 4.1 min (64 atoms, 12 k-points, bands at 17 k-points) on 16 vCPUs (AMD EPYC), summing to 9.2 min.", "r²SCAN+rVV10 single point with band energies, 2 runs (8 atoms, bands at 1 k-point): 8 s (32 k-points) and 12 s (75 k-points) on 4 vCPUs (AMD EPYC).", "HSE06 single point with band energies (8 atoms, 75 k-points, bands at 1 k-point): 57 s on 16 vCPUs (Intel Xeon).", "HSE06 single point, 2 runs (24 atoms, 4 k-points, cell with vacuum): 4.8 to 9.7 min each on 16 vCPUs (AMD EPYC).", "HSE06 single point, 2 runs (48 atoms, 6 k-points, cell with vacuum): 33 to 36 min each on 32 vCPUs (AMD EPYC).", "Together these used 54 vCPU-hours.", "These runs were for 4 cuts of its faces together."]}}